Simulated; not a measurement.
{"formula": "K2ZnO2", "space_group": "Ibam", "property": "lattice thermal conductivity", "of": {"temperature_K": 300}, "method": {"name": "the phonons' Boltzmann equation by relaxation times, with three-phonon and isotope scattering, and wave-like tunnelling between branches, on forces from r²SCAN", "program": "The DFT code and phono3py 4.13, with our own scripts for the force constants", "known_error": "In our tests near 300 K, some in PBEsol, crystals that were too anharmonic for this method or had imaginary modes came out at 0.3 to 4 times the measured value."}, "notes": ["The crystal is taken as perfectly ordered, and any mixing of its elements on one kind of site, as in a solid solution, would usually lower the conductivity, and greatly if their masses differ widely.", "Wavevectors q are in the reciprocal axes of the conventional cell. After ≡ comes the shortest equivalent one.", "The remaining notes are on the crystal's structure and ground state.", "The gap in r²SCAN is typically 20 to 30% too narrow, by our tests."], "caution": "Some of these results are doubtful; see the notes after them.", "structure": {"cell": {"a": 5.952, "b": 10.438, "c": 5.373}, "sites": [["K", "8j", 0.1372, 0.3475, 0], ["Zn", "4a", 0, 0, 0.25], ["O", "8j", 0.1854, 0.0957, 0]], "relaxed_in": "r²SCAN", "starting_structure": "a calculated one from the Materials Project"}, "values": {"conductivity_W_per_m_K": null}, "ground_state": {"method": "r²SCAN", "program": "dft", "energy_above_hull_meV_per_atom": 0, "magnetic_order": "none"}, "notes_on_the_results": {"notes": ["The conductivity isn't settled, since the fitted force constants give imaginary phonons, among them one of 8i cm⁻¹ at the zone-boundary point q = (0, 0, 1) ≡ (0, 1, 0) (in the Brillouin zone of Ibam), moving the atoms mostly along c, with 88% of its kinetic energy on K and 11% on Zn, which may be the fit's error or a real instability.", "With the imaginary modes simply left out, phono3py gives 1.3 W/(m K) at 300 K, as a mean over directions, with principal values from 0.82 to 1.7. That is by relaxation times and tunnelling, and without four-phonon scattering. It may be far off, and counts as no value. In our test in DFT, five real crystals with modes of up to 110i cm⁻¹ came out at 0.3 to 1.9 times their measured conductivities.", "A separate calculation of its harmonic spectrum, by frozen waves, found no imaginary mode at its own wavevectors."]}, "run_times": {"this_property": ["Drawing of randomly displaced supercells: 1 s on 4 vCPUs (AMD EPYC).", "r²SCAN single point, 128 runs: from 9 s (30 atoms, 4 k-points) to 31 s (30 atoms, 18 k-points) on 4 vCPUs (AMD EPYC), summing to 42 min.", "r²SCAN single point, 4 runs (50 atoms): from 11 s (2×2×2 k-mesh) to 14 s (9 k-points) on 16 vCPUs (AMD EPYC), summing to 48 s.", "r²SCAN DFPT permittivity and Born charges with their ground state (10 atoms, 96 k-points, further k-points of its own for the field's response): 10 s on 16 vCPUs (AMD EPYC).", "phono3py, harmonic phonons, after a fit of force constants to given forces (10 atoms, 990 q-points): 42 s on 16 vCPUs (AMD EPYC).", "phono3py, phonon Boltzmann transport by relaxation times with three-phonon scattering, after a fit of force constants to given forces (10 atoms, 990 q-points): 2.3 min on 16 vCPUs (AMD EPYC).", "Together these used 3.8 vCPU-hours."]}}